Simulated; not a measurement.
{"formula": "CeSbS", "space_group": "P4/nmm", "property": "magnetic ground state among collinear orders", "method": {"name": "r²SCAN+rVV10", "program": "dft", "known_error": "On compounds of Ce, Yb and the actinides in our tests, it told rightly whether a magnet has a net moment or is an antiferromagnet in 29 of 41, and gave moments to 30 of 43 that have no magnetic order. Its competing phases and elements may have used any of our builds. Put on one zero, their energies agreed within 0.13 meV per atom in nine of ten, but about one magnetic run in fifty ended in another state."}, "notes": ["The moments are spins alone, and a site's is that within a sphere whose radius is about 0.4 of its atom's shortest bond.", "The values with spin–orbit coupling rest on a further run, with no atom moved and the spins started along c. All the others leave it out. A small change in Ce's spin doesn't show that the coupling matters little.", "r²SCAN leaves the 4f electron of trivalent Ce at the Fermi level, which can make an insulator a metal. A partly filled 4f shell has several states in r²SCAN, and a calculation can end in one that is up to 0.1 eV per atom above the lowest.", "r²SCAN+rVV10 can give a metal moments that are too large, or that the real one lacks, and can choose the wrong order.", "The moment on Ce is the spin alone, without the orbital moment, which opposes the spin and is usually larger."], "caution": "Some of these results are doubtful; see the notes after them.", "structure": {"origin_choice": 2, "cell": {"a": 4.149, "c": 8.875}, "sites": [["Ce", "2c", 0.25, 0.25, 0.3072], ["Sb", "2a", 0.75, 0.25, 0], ["S", "2c", 0.25, 0.25, 0.6293]], "relaxed_in": "r²SCAN+rVV10", "starting_structure": "a calculated one, made by putting other elements into a structure from the Materials Project or the Crystallography Open Database and relaxing it with the learned potential PET-OMat"}, "values": {"magnetic_order": "antiferromagnetic", "kind_of_order_is_decided_in_this_method": false, "net_moment_μB_per_formula_unit": 0.0, "site_moments_μB": {"Ce": [0.96, -0.96]}, "with_spin_orbit": {"sizes_of_spin_moments_μB": {"Ce": 0.96}}, "without_it_on_the_same_k_points": {"sizes_of_spin_moments_μB": {"Ce": 0.97}}, "list_of_orders": [{"order": "the ground state's order (spins opposed in all of the Ce–Ce pairs at 4.14 Å, half at 4.50 Å, none at 5.85 Å and half at 6.11 Å)", "energy_meV_per_magnetic_atom": -182}, {"order": "spins opposed in none of the Ce–Ce pairs at 4.14 Å, all at 4.50 Å, none at 5.85 Å and none at 6.11 Å", "energy_meV_per_magnetic_atom": -75}, {"order": "spins opposed in half of the Ce–Ce pairs at 4.14 Å, half at 4.50 Å, all at 5.85 Å and half at 6.11 Å", "energy_meV_per_magnetic_atom": -69}, {"order": "parallel spins", "energy_meV_per_magnetic_atom": 0}]}, "ground_state": {"method": "r²SCAN+rVV10", "program": "dft", "energy_above_hull_meV_per_atom": 0}, "notes_on_the_results": {"notes": ["By their coarse meshes of k-points, the list's energies can be several meV off.", "The magnetic order is undecided, since the states that were compared may fill their orbitals differently. The values are for the one that ends lowest. Spins are opposed in all of the Ce–Ce pairs at 4.15 Å and in half at 4.51 Å. The spins form alternating (110) layers, 2.9 Å apart. The pairs that S bridges at over 140° are Ce–S–Ce at 5.87 Å (158°), all parallel.", "This is the lowest state found from seven collinear starts. The list's distances and energies, per Ce, are from rougher runs with fewer k-points, on the structure relaxed from parallel spins. With the two compared states relaxed and with the full k-points, this state lies 176 meV per Ce below parallel spins. The list leaves out further states, from +1.3 up.", "In our runs on such 4f spins, the parallel order and the best opposed one mostly lie within a few meV, so a difference this large probably comes from another filling of the 4f orbitals. So the order is in doubt.", "The ground state's bands, in r²SCAN+rVV10, touch or overlap only slightly, and that functional can close a real gap."]}}